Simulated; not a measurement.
{"formula": "Y3SbO3", "space_group": "C2/m", "property": "electronic permittivity and Born charges", "method": {"name": "HSE06 perturbation theory, with the ions held, on the structure from r²SCAN", "program": "dft", "known_error": "In our tests of HSE06 on 19 crystals without moments, the electronic permittivity was typically 2% from the measured one, and at worst 35% too low."}, "notes": ["The structure's stability wasn't tested in HSE06.", "The values leave out spin–orbit coupling."], "caution": "Some of these results are doubtful; see the notes after them.", "structure": {"cell": {"a": 13.067, "b": 3.856, "c": 11.702, "beta": 118.43}, "sites": [["Y", "4i", 0.1204, 0, 0.4419], ["Y", "4i", 0.1285, 0, 0.9009], ["Y", "4i", 0.3431, 0, 0.793], ["Sb", "4i", 0.3813, 0, 0.3189], ["O", "4i", 0.0629, 0, 0.1924], ["O", "4i", 0.3108, 0, 0.5913], ["O", "4i", 0.3363, 0, 0.9851]], "relaxed_in": "r²SCAN", "starting_structure": "a guess, made by putting other elements into another crystal's structure, and relaxing or resizing it with learned potentials"}, "values": {"electronic_permittivity": null, "refractive_index": null, "principal_refractive_indices": null, "birefringence": null, "reflectance_below_the_gap": null, "electronic_polarisability_Å3_per_formula_unit": null, "electronic_permittivity_tensor": null, "born_charges_e": null}, "ground_state": {"method": "r²SCAN", "program": "dft", "energy_above_hull_meV_per_atom": 39, "magnetic_order": "none"}, "notes_on_the_results": {"notes": ["Those differ slightly, which adds to the error of any difference between the runs, and can by itself fail a check.", "The numbers that follow are only as calculated, and are too unsure to count as results. The response to a field didn't converge with the k-points of our usual mesh, and no finer one was run.", "Electronic permittivity ε∞, with the ions held: 8.59 along b, and from 5.79 to 6.43 in the plane of a and c, with a mean of 6.94. Well below the gap and above the vibrations, the mean gives a refractive index of 2.634, and the birefringence is 0.524.", "Born charges in e, as means over directions, with their range over an element's sites: Y +3.88 to +4.13, Sb −2.85, O −3.29 to −2.97.", "Where the gap without exact exchange is narrow or closed, as it is here, HSE06's electronic permittivity can be far off.", "The remaining notes are on the crystal's structure and ground state.", "At its size, the gap in r²SCAN is typically 20 to 40% too narrow, by our tests, and can be under half the real one."]}, "run_times": {"this_property": ["HSE06 single point (14 atoms, 36 k-points): 13 s on 16 vCPUs (AMD EPYC).", "HSE06 DFPT permittivity and Born charges with their ground state (14 atoms, 36 k-points): 8.3 min on 32 vCPUs (AMD EPYC).", "r²SCAN DFPT permittivity and Born charges with their ground state (14 atoms, 36 k-points): 1.7 min on 16 vCPUs (Intel Xeon).", "r²SCAN DFPT permittivity and Born charges with their ground state (14 atoms, 108 k-points, 432-point k-mesh for the density and further k-points of its own for the field's response): 2.8 min on 16 vCPUs (AMD EPYC).", "Together these used 5.7 vCPU-hours."]}}